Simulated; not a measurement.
{"formula": "SrCuScS3", "space_group": "Cmcm", "property": "band gap", "method": {"name": "HSE06, without phonons or spin–orbit coupling, but for the values that name the coupling", "program": "dft", "known_error": "In our tests on 80 compounds of Cu or Ag, HSE06 missed the measured gap by 0.35 eV on average, and was usually too narrow."}, "notes": ["Coordinates of k are in the reciprocal axes of the conventional cell."], "structure": {"cell": {"a": 3.827, "b": 12.907, "c": 9.745}, "sites": [["Sr", "4c", 0, 0.2522, 0.25], ["Cu", "4c", 0, 0.5292, 0.25], ["Sc", "4a", 0, 0, 0], ["S", "4c", 0, 0.9276, 0.25], ["S", "8f", 0, 0.3679, 0.5587]], "relaxed_in": "r²SCAN", "starting_structure": "a calculated one from the Open Quantum Materials Database"}, "values": {"band_gap_eV": 1.89, "gap_type": "indirect", "valence_top_at": "Γ", "conduction_bottom_at": "zone-boundary point k = (0, 1, 0)", "least_direct_gap_eV": 2.12, "least_direct_gap_at": "zone-boundary point k = (0, 1, 0)", "band_gap_with_spin_orbit_eV": 1.88}, "measured": ["Measured: band gap 2.24 eV (powder, diffuse reflectance)."], "ground_state": {"method": "r²SCAN", "program": "dft", "energy_above_hull_meV_per_atom": 0, "band_gap_eV": 1.16, "magnetic_order": "none"}, "notes_on_the_results": {"notes": ["The gap with spin–orbit coupling is HSE06's, less the 0.01 eV that the coupling takes from the gap in r²SCAN on this structure.", "The remaining notes are on the crystal's structure and ground state.", "The crystal's relaxation began in space group Pnma with 24 atoms in the primitive cell, and ended within 0.03 Å of the higher symmetry of space group Cmcm."]}, "run_times": {"this_property": ["HSE06 single point with band energies (12 atoms, 96 k-points, bands at 1 k-point): 26 s on 16 vCPUs (AMD EPYC).", "r²SCAN+SOC single point with band energies (12 atoms, 48 k-points, with a search for the band edges over many further k-points): 13 s on 16 vCPUs (AMD EPYC).", "Together these used 10 vCPU-minutes.", "Of these, the runs added for a study of the band edges with spin–orbit coupling (methods run: r²SCAN+SOC) used 3.5 vCPU-minutes.", "A calculation may also rest on runs that weren't added for it."]}}